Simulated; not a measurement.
{"formula": "Bi2ZnO5", "space_group": "Pbca", "property": "relaxed structure and formation energy", "method": {"name": "r²SCAN", "program": "dft", "known_error": "On oxides and halides in our tests, it missed measured formation enthalpies by 0.07 eV per atom and volumes by 1% on average. Its competing phases and elements may have used any of our builds. Put on one zero, their energies agreed within 0.13 meV per atom in nine of ten, but about one magnetic run in fifty ended in another state."}, "notes": ["The values with spin–orbit coupling rest on a further run, with no atom moved. All the others leave it out. In our tests on four compounds of Pb, formation energies lay 0.12 eV per atom below measured enthalpies on average without the coupling, and 0.03 below with it.", "The hull is built from a list of measured and predicted phases of these elements, in the same method. Most of those were relaxed by a learned potential and then loosely by DFT, which in a few left the potential's cell as it was.", "Without spin–orbit coupling, which lowers free atoms of Tl, Pb, Bi and Po, the cohesive energy is too high.", "A label such as Bi1 counts that element's sites, in the structure's order.", "The formation energy is relative to rhombohedral Bi, hcp Zn and O₂ molecules.", "The gap of an oxide of Zn, Cd, In or tetravalent Sn in r²SCAN is often half the real one."], "caution": "Some of these results are doubtful; see the notes after them.", "structure": {"cell": {"a": 5.524, "b": 16.029, "c": 10.074}, "sites": [["Bi", "8c", 0.1137, 0.2497, 0.1361], ["Bi", "8c", 0.1118, 0.0631, 0.3828], ["Zn", "8c", 0.0533, 0.1007, 0.8588], ["O", "8c", 0.09, 0.5098, 0.2751], ["O", "8c", 0.0267, 0.6767, 0.1909], ["O", "8c", 0.184, 0.5524, 0.9837], ["O", "8c", 0.1771, 0.6367, 0.5061], ["O", "8c", 0.3142, 0.1733, 0.7749]], "relaxed_in": "r²SCAN", "before_relaxation": {"source": "a calculated one from the Materials Project", "space_group": "Pbca", "cell": {"a": 5.627, "b": 16.412, "c": 10.247}, "sites": [["Bi", "8c", 0.0416, 0.2472, 0.1422], ["Bi", "8c", 0.0967, 0.0623, 0.3729], ["Zn", "8c", 0.0406, 0.096, 0.89], ["O", "8c", 0.0943, 0.5012, 0.2798], ["O", "8c", 0.1129, 0.663, 0.2066], ["O", "8c", 0.1957, 0.5442, 0.993], ["O", "8c", 0.2076, 0.641, 0.4974], ["O", "8c", 0.2127, 0.1865, 0.8023]]}}, "values": {"formation_energy_eV_per_atom": -1.202, "energy_above_hull_meV_per_atom": 33, "cohesive_energy_eV_per_atom": 3.73, "band_gap_eV": 0.74, "gap_is_direct": true, "least_direct_gap_eV": 0.74, "density_g_per_cm3": 8.39, "volume_Å3_per_atom": 13.94, "magnetic_order": "none", "formation_energy_with_spin_orbit_eV_per_atom": -1.087, "band_gap_with_spin_orbit_eV": 0.74, "least_direct_gap_with_spin_orbit_eV": 0.74, "dimensions_of_bonding": 3, "is_polar": false, "nearest_neighbours_Å": {"Zn–O": 1.95, "Bi–O": 2.07}, "neighbours": {"Bi1": "6 O at 2.17 to 2.81 Å", "Bi2": "6 O at 2.07 to 2.15 Å [BiO₆ octahedron, angles 76 to 116°]", "Zn": "5 O at 1.95 to 2.22 Å [distorted ZnO₅ trigonal bipyramid]", "O1 and O3": "1 Zn at 1.97 to 2.07 Å and 2 Bi at 2.12 to 2.15 Å", "O2": "3 Bi (1 at 2.11, 1 at 2.24 and 1 at 2.37 Å)", "O4": "1 Zn at 1.95 Å and 3 Bi (1 at 2.07, 1 at 2.52 and 1 at 2.81 Å)", "O5": "2 Zn at 2.04 and 2.22 Å and 2 Bi at 2.17 and 2.25 Å"}, "shortest_distances_of_other_pairs_Å": {"Bi–Zn": 3.22, "Bi–Bi": 3.35, "Zn–Zn": 3.53}, "lowest_mixture_of_other_formulas": [{"formula": "BiO2", "space_group": "C2/c", "share_of_atoms": 0.75, "formation_energy_eV_per_atom": -1.1, "structure_is_from": "the Materials Project"}, {"formula": "ZnO", "space_group": "P6_3mc", "share_of_atoms": 0.25, "formation_energy_eV_per_atom": -1.636, "structure_is_from": "the Materials Project"}], "energy_above_that_mixture_meV_per_atom": 33}, "notes_on_the_results": {"notes": ["DFT reaches this structure both by itself and after a learned potential has taken the relaxation's first steps. No distortion of lower symmetry was looked for, except any that an order of spins or orbitals brings, so the crystal may be unstable against one.", "The crystal's relaxation moved far from the starting structure.", "Through its 6 O, Bi1 shares edges with 2 Bi and 2 Zn, and corners with 6 Bi (Bi–O–Bi 93 to 130°) and 2 Zn. Through its 6 O, Bi2 shares edges with 1 Bi and 1 Zn, and corners with 6 Bi (Bi–O–Bi 112 to 130°) and 3 Zn. Through its 5 O, Zn shares edges with 3 Bi, and corners with 5 Bi and 2 Zn (Zn–O–Zn 112°).", "No moments survive from a start with parallel spins.", "The band gap is direct, at Γ.", "Spin–orbit coupling changes the gap by at most a third, and on average narrows the direct gaps by under a third of the least one, so the bands are taken not to be inverted by it. Its band edges weren't searched for again with spin–orbit coupling, so its gap with that may be too wide."]}, "run_times": {"relaxation_and_ground_state": ["The learned potential PET-MAD, first guess at the structure, which DFT may not use (64 atoms): 14 s on 4 vCPUs (Intel Xeon).", "r²SCAN single point, 3 runs (64 atoms): from 81 s (12 k-points, spin-polarised) to 97 s (48 k-points) on 4 vCPUs (Intel Xeon 6975P-C), summing to 4.5 min.", "r²SCAN single point (64 atoms, 12 k-points, spin-polarised): 3 s on one H100 GPU.", "r²SCAN single point, 2 runs (64 atoms): 14 s (16 k-points) and 36 s (48 k-points) on 16 vCPUs.", "r²SCAN relaxation, 2 runs (64 atoms): 47 s (12 k-points, 11 steps) and 61 s (30 k-points, 8 steps) on 16 vCPUs.", "r²SCAN single point with band energies (64 atoms, 30 k-points, bands at 66 k-points): 4 s on one H100 GPU.", "r²SCAN single point with band energies (64 atoms, 30 k-points, bands at 4 k-points): 47 s on 4 vCPUs (Intel Xeon 6975P-C).", "r²SCAN+SOC single point with band energies, 2 runs (64 atoms, 16 k-points, bands at 12 k-points): 84 to 94 s each on 16 vCPUs (AMD EPYC).", "Together these used 1.9 vCPU-hours and 8 s of an H100."]}}